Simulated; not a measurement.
{"formula": "Mg", "space_group": "P6_3/mmc", "property": "the bulk modulus, at the volume where the RPA's energy is least", "method": {"name": "the RPA on the bulk modulus, starting from the crystal as relaxed in r²SCAN", "program": "our DFT code", "by_quantity": ["bulk modulus: RPA"], "in_general": "Exact exchange plus correlation in the random-phase approximation (RPA), on r²SCAN's orbitals, at five volumes, without vibrations. The ground state's own method gives the curve's shape. Against measurements listed by Goldzak et al. (2022) and Levämäki et al. (2014), it missed on average by 2% for seven simple insulators, 4% for ten nonmagnetic transition metals and 7% for five soft metals. r²SCAN missed by 3, 8 and 6%. VASP gives the exchange and correlation energies, or our DFT code for a soft metal, and in a check the other repeats them. Our own scripts choose the cells, combine and extrapolate the runs, and fit the curve.", "caveats": ["The error is judged from the energies' scatter and their changes with the settings, and from the error of the volume, on which a modulus depends steeply. It leaves out the RPA's own error."]}, "notes": ["The error is judged from the energies' scatter and their changes with the settings, and from the error of the volume, on which a modulus depends steeply. It leaves out the RPA's own error. The calculations went as far as 196 k-points."], "structure": {"cell": {"a": 3.18, "c": 5.156}, "sites": [["Mg", "2c", "1/3", "2/3", 0.25]], "relaxed_in": "r²SCAN", "starting_structure": "a measured one from the Crystallography Open Database"}, "values": {"bulk_modulus_by_the_RPA_in_GPa": 39}, "notes_on_the_results": {"notes": ["Our DFT code calculated the energy by the RPA, with exact exchange, on r²SCAN's orbitals, at 18.48, 20.43, 22.58, 24.95 and 27.58 Å³ per atom. The cell's shape changes as it does under a slight pressure in r²SCAN.", "Bulk modulus by the RPA: 39 ± 2 GPa, at zero pressure and without vibrations. That is at 22.57 Å³ per atom, where its energy is least.", "From the same cells r²SCAN gives 40 GPa, at its own 22.58 Å³ per atom. The two methods' own moduli differ by no more than the error, so this doesn't settle which is the larger.", "At those volumes the RPA's energy lies 125, 30, 0, 26 and 98 meV per atom above the lowest of them, and r²SCAN's figures are 126, 30, 0, 26 and 99.", "r²SCAN's curve is scaled and tilted to fit the RPA's energies, which scatter about it by 0.4 meV per atom. The symmetry is kept, so nothing here tests whether the crystal is stable."], "on_the_method": {"uncertainty_of_the_calculation": {"bulk modulus": "2.0 GPa"}}}, "run_times": {"this_calculation": ["Our DFT code, r²SCAN relaxation in a fixed cell, 7 runs (2 atoms, 5,733 k-points, 1 step): 7 to 19 s each on 4 vCPUs (Intel Xeon), summing to 68 s.", "Our DFT code, RPA@r²SCAN total energy at reduced cutoffs with its ground state, 10 runs (2 atoms, 200 eV response cutoff): from 53 s (75 k-points, 125 empty bands) to 13 min (196 k-points, 125 empty bands) on 16 vCPUs, summing to 38 min.", "Our DFT code, r²SCAN single point, 5 runs (2 atoms, 800 eV cutoff): from 5 s (3,610 k-points) to 10 s (5,808 k-points) on 4 vCPUs (Intel Xeon), summing to 35 s.", "Our DFT code, RPA@r²SCAN total energy with its ground state, 5 runs (2 atoms, 75 k-points, 400 eV response cutoff): from 1.7 min (237 empty bands) to 3.3 min (290 empty bands) on 16 vCPUs, summing to 12 min.", "Together these used 14 vCPU-hours."]}}